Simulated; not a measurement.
{"formula": "BaAuGa", "space_group": "P2_13", "property": "phonon spectrum", "method": {"name": "harmonic phonons by finite displacements in r²SCAN", "program": "The DFT code for the forces and phonopy 4.13 for the interpolation, with our own scripts for the force constants and sums", "known_error": "In our tests on crystals that r²SCAN makes metals without moments, the entropy at 298 K was typically 2% from the measured one and at worst 13% too low (13 crystals), the highest optical frequency at Γ, without any longitudinal shift, typically 4% and at worst 14% (14), and the zone's boundary wasn't tested."}, "notes": ["The force constants are from frozen waves at 4 distinct wavevectors, on a superlattice that is at least 13 Å across.", "The electrons are smeared by 0.15 eV, which weakens any anomaly that comes from the Fermi surface.", "The sums over the modes are given whether or not the crystal survives to each temperature, and leave out anharmonicity, thermal expansion and the electrons' part.", "The k-points can move a metal's low modes far: in our tests a denser mesh raised one by half in one metal, and made a large imaginary one real in another.", "An instability that the Fermi surface causes between the calculated wavevectors could be missed, as could a weak one to a uniform strain.", "The Debye temperature is that of a Debye spectrum with the same mean frequency, and can lie far from the usual one, which rests on the sound waves.", "The dispersion's lines are in the reciprocal axes of the conventional cell, and run from Γ up to the wave that doubles the primitive cell. A point with * is interpolated, which is least sure for the lowest branches, and can make a real mode imaginary.", "The values leave out spin–orbit coupling."], "structure": {"cell": {"a": 6.969}, "sites": [["Ba", "4a", 0.1133, 0.1133, 0.1133], ["Au", "4a", 0.8359, 0.8359, 0.8359], ["Ga", "4a", 0.4119, 0.4119, 0.4119]], "relaxed_in": "r²SCAN", "starting_structure": "a calculated one from the Materials Cloud three-dimensional crystals database, as copied in the data set Massive Atomic Diversity"}, "values": {"has_imaginary_modes": false, "highest_frequency_cm-1": 201, "optical_frequencies_at_gamma_cm-1": [37, 37, 52, 57, 57, 57, 67, 75, 75, 76, 76, 76, 79, 79, 79, 85, 85, 85, 88, 94, 94, 94, 111, 111, 111, 184, 184, 184, 199, 199, 199, 199, 199], "frequencies_at_zone_boundary_cm-1": {"X": [32, 32, 33, 33, 52, 52, 56, 56, 65, 65, 67, 67, 68, 68, 75, 75, 79, 79, 82, 82, 90, 90, 99, 99, 100, 100, 116, 116, 183, 183, 195, 195, 199, 199, 201, 201], "M": [37, 37, 37, 37, 46, 46, 52, 52, 66, 66, 68, 68, 72, 72, 74, 74, 81, 81, 84, 84, 87, 87, 99, 99, 105, 105, 112, 112, 187, 187, 194, 194, 199, 199, 201, 201], "R": [39, 39, 39, 39, 51, 51, 51, 51, 62, 62, 62, 62, 68, 68, 68, 68, 88, 88, 88, 88, 94, 94, 94, 94, 108, 108, 108, 108, 192, 192, 192, 192, 198, 198, 198, 198]}, "dispersion_cm-1": {"(ζ, 0, 0)": {"ζ = 0": [0, 0, 0, 37, 37, 52, 57, 57, 57, 67, 75, 75, 76, 76, 76, 79, 79, 79, 85, 85, 85, 88, 94, 94, 94, 111, 111, 111, 184, 184, 184, 199, 199, 199, 199, 199], "ζ = 1/4*": [18, 20, 32, 37, 40, 53, 54, 58, 58, 65, 70, 70, 73, 74, 76, 77, 80, 81, 82, 87, 88, 89, 93, 96, 99, 106, 113, 115, 182, 184, 189, 198, 199, 199, 200, 201], "ζ = 1/2": [32, 32, 33, 33, 52, 52, 56, 56, 65, 65, 67, 67, 68, 68, 75, 75, 79, 79, 82, 82, 90, 90, 99, 99, 100, 100, 116, 116, 183, 183, 195, 195, 199, 199, 201, 201]}, "(ζ, ζ, 0)": {"ζ = 0": [0, 0, 0, 37, 37, 52, 57, 57, 57, 67, 75, 75, 76, 76, 76, 79, 79, 79, 85, 85, 85, 88, 94, 94, 94, 111, 111, 111, 184, 184, 184, 199, 199, 199, 199, 199], "ζ = 1/4*": [22, 26, 37, 39, 46, 51, 53, 57, 60, 64, 67, 69, 70, 74, 75, 77, 78, 81, 84, 85, 89, 90, 95, 98, 100, 106, 112, 115, 183, 186, 190, 198, 199, 199, 200, 201], "ζ = 1/2": [37, 37, 37, 37, 46, 46, 52, 52, 66, 66, 68, 68, 72, 72, 74, 74, 81, 81, 84, 84, 87, 87, 99, 99, 105, 105, 112, 112, 187, 187, 194, 194, 199, 199, 201, 201]}, "(ζ, ζ, ζ)": {"ζ = 0": [0, 0, 0, 37, 37, 52, 57, 57, 57, 67, 75, 75, 76, 76, 76, 79, 79, 79, 85, 85, 85, 88, 94, 94, 94, 111, 111, 111, 184, 184, 184, 199, 199, 199, 199, 199], "ζ = 1/4*": [27, 29, 38, 39, 50, 50, 53, 55, 63, 63, 66, 68, 70, 72, 72, 77, 78, 79, 84, 87, 88, 92, 97, 99, 100, 106, 111, 115, 184, 187, 191, 198, 199, 199, 200, 200], "ζ = 1/2": [39, 39, 39, 39, 51, 51, 51, 51, 62, 62, 62, 62, 68, 68, 68, 68, 88, 88, 88, 88, 94, 94, 94, 94, 108, 108, 108, 108, 192, 192, 192, 192, 198, 198, 198, 198]}}, "density_of_states": {"bin_width_cm-1": 20, "percent_of_modes": [1, 11, 11, 25, 20, 10, 0, 0, 0, 18, 4]}, "mean_frequency_cm-1": 100, "mean_frequency_by_element_cm-1": {"Ba": 73, "Au": 80, "Ga": 145}, "debye_temperature_of_the_mean_frequency_K": 191, "widest_gap_cm-1": 66, "branch_groups": [{"branches": 28, "range_cm-1": [0, 116], "kinetic_energy_percent": {"Ba": 43, "Au": 38, "Ga": 19}}, {"branches": 8, "range_cm-1": [182, 201], "kinetic_energy_percent": {"Ga": 84, "Au": 16}}], "zero_point_energy_meV_per_atom": 18.5, "vibrational_free_energy_meV_per_atom": {"50 K": 17, "100 K": 8, "200 K": -24, "298 K": -67, "600 K": -245, "1000 K": -541}, "vibrational_entropy_J_per_K_mol_atoms": {"50 K": 9.9, "100 K": 22.2, "200 K": 37.7, "298 K": 47.3, "600 K": 64.5, "1000 K": 77.2}, "isochoric_heat_capacity_J_per_K_mol_atoms": {"50 K": 14.2, "100 K": 20.6, "200 K": 23.6, "298 K": 24.3, "600 K": 24.8, "1000 K": 24.9}, "isochoric_specific_heat_at_298_K_J_per_g_K": 0.181, "mean_on_site_force_constant_N_per_m": {"Ba": 46, "Au": 100, "Ga": 101}, "rms_displacement_along_one_axis_at_298_K_Å": {"Ba": 0.12, "Au": 0.118, "Ga": 0.122}, "rms_displacement_along_one_axis_at_0_K_Å": {"Ba": 0.043, "Au": 0.038, "Ga": 0.047}}, "ground_state": {"method": "r²SCAN", "program": "dft", "energy_above_hull_meV_per_atom": 0, "magnetic_order": "none"}, "notes_on_the_results": {"notes": ["The zone's boundary is listed only where a wave doubles the cell. The softest mode there has 62% of its kinetic energy on Au, 19% on Ba and 19% on Ga, and moves the atoms mostly across the wavevector."]}, "run_times": {"this_property": ["r²SCAN single point (12 atoms, 256 k-points): 29 s on 4 vCPUs (AMD EPYC).", "r²SCAN single point, 27 runs: from 22 s (12 atoms, 256 k-points) to 96 s (24 atoms, 128 k-points) on 16 vCPUs (AMD EPYC), summing to 30 min.", "phonopy, phonon spectrum and thermal properties from given force constants (12 atoms): 1 s on 4 vCPUs (Intel Xeon).", "phonopy, phonon density of states from given force constants (12 atoms): 1 s on 4 vCPUs (Intel Xeon).", "phonopy, phonon dispersion from given force constants (12 atoms): 1 s on 4 vCPUs (Intel Xeon).", "Together these used 8.0 vCPU-hours."]}}